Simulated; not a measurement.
{"property": "binding energies and charge levels of a defect pair", "host": "zinc-blende GaSb", "formula": "GaSb", "space_group": "F-43m", "defect": "Zn on a site of Ga next to an interstitial H", "symbol": "Zn_Ga–H_i", "method": "The defects' values and the gaps are calculated by DFT, and not measured. The main ones are the hybrid HSE06's, with r²SCAN's beside them where those were obtained. The program is the DFT code, a plane-wave PAW code, at 420 eV, with one mean-value k-point in each supercell. In every functional the cell is held at r²SCAN's lattice, and the host's sites and the distances between them are r²SCAN's. At each charge r²SCAN relaxed many starts in the small cell (sites, bonds made or broken, spins and random moves), and the best of those in the main cell. HSE06 then relaxed the best few at the charges that might be stable, with further starts where a carrier might settle on one atom. In the main cell the lowest states' energies add r²SCAN's change from that k-point to a 2×2×2 mesh. Charged cells have Kumagai and Oba's correction (Phys. Rev. B 89, 195205), by our own code, with the static permittivity. Band edges are the perfect crystal's in the same functional, a hybrid's from a coarse mesh plus r²SCAN's change to a fine one, and they aren't shifted to the measured gap. As a check of the size, r²SCAN's lowest structures were relaxed again in the large cell. There is no spin–orbit coupling, dispersion term or vibrational energy. Each run's spin is collinear and fixed. Open shells with no net spin were tried only on dangling bonds in a covalent crystal, or where some moments had turned over by themselves. Holes on separate anions were mostly tried only with parallel spins, so their net spin is undecided.", "known_error": "Against 60 measured levels of pairs, most of them in Si and none a deep one in an oxide, this method's HSE06 missed by 0.09 eV on average and by at most 0.42, so close levels or spins may be in the wrong order, and 14 of the 60 came out metastable or at or beyond a band's edge. Against 18 measured binding energies HSE06 missed by 0.21 eV on average and by at most 0.74, nearly always binding too strongly. Other functionals' values weren't checked against measurements. Levels in wide-gap oxides and nitrides are probably less sure, since they move with the share of exact exchange. The large cell moved about 95% of r²SCAN's levels and bindings by 0.09 eV or less, though it tends to move a layered host's further. Searching 61 defects again, with three times the random moves, found a lower state in HSE06 for 5 of them, by 0.2 to 0.5 eV, and at 7 of 183 stable charges.", "definitions": "The two parts are nearest neighbours of their kinds of site, and an interstitial lies beside its partner or on an atom beside it. A binding energy is the separate parts' energy less the pair's, so it's positive where they attract. At a fixed charge the parts share it in the cheapest way that their counted states allow, which may leave a hole (h⁺) or an electron (e⁻) to the crystal. At a given Fermi level each has its own stable charge, and electrons come and go at that level. A neutral defect is the lowest of its neutral state and its charged ones with their carriers given to the crystal, at the band's edge or self-trapped. Each charge has the lowest sites, shape and spin that were found for it, so a level may join states on unlike sites. Levels are thermodynamic. Stable charges, structures and unlabelled values are HSE06's. A level at or just beyond an edge is of a localised state, and may lie inside the real gap, above all where HSE06's is too narrow. Another functional's values are for the same charges, from its own valence band, and may lie outside its own gap. They're left out where no such state was obtained in it, or its lowest isn't counted. A state isn't counted if a carrier has over 30% of its weight spread on the far half of the atoms, so shallow, hydrogen-like levels are missing, and such a donor or acceptor shows as charged across the gap. Nor is one in which the host breaks down at an extreme charge, by joining its anions with more holes than the parts bring or by further atoms leaving their sites, though most that have a milder charge's shape do count, as do most pairs with v_O at +2. Such states weren't searched in full. A state's energy is its cell's less the perfect cell's, with its electrons exchanged at the valence band's top and no reservoir for its atoms. Its nearest atoms are in Å from its middle. An atom's moment is the spin in its share of the cell, which can be a neighbour's dangling bond's. A small v is a vacancy.", "notes_with_values_in_HSE06_unless_they_name_another_method": ["Some of these results are doubtful; see the notes after them."], "band_gap_eV": {"HSE06": 0.76, "r2SCAN": 0.41}, "binding_energies": {"at_fixed_charge": [{"reaction": "Zn_Ga(-1) + H_i(+1) → Zn_Ga–H_i(0)", "binding_eV": {"HSE06": 0.54, "r2SCAN": 0.52, "r2SCAN_in_the_large_cell": 0.52}}], "by_fermi_level_in_HSE06": [{"fermi_level": "the valence band's top", "reaction": "Zn_Ga(-1) + H_i(+1) → Zn_Ga–H_i(0)", "binding_eV": {"HSE06": 0.54}}, {"fermi_level": "mid-gap", "reaction": "Zn_Ga(-1) + H_i(+1) → Zn_Ga–H_i(0)", "binding_eV": {"HSE06": 0.54}}, {"fermi_level": "the conduction band's bottom", "reaction": "Zn_Ga(-1) + H_i(-1) → Zn_Ga–H_i(0) + 2 e⁻", "binding_eV": {"HSE06": 0.0}}], "between_neutral_defects_in_HSE06": {"binding_eV": {"HSE06": 1.29}, "with_their_carriers_in_the_crystal": ["Zn_Ga(-1)", "H_i(+1)"]}}, "stable_charges_in_HSE06": [0], "charge_transition_levels": [], "parts_alone": {"Zn_Ga": {"stable_charges_in_HSE06": [-1], "charge_transition_levels": []}, "H_i": {"stable_charges_in_HSE06": [1, -1], "charge_transition_levels": [{"transition": "(+1/-1)", "above_valence_band_eV": {"HSE06": 0.49, "r2SCAN": 0.3, "r2SCAN_in_the_large_cell": 0.31}, "below_conduction_band_in_HSE06_eV": 0.27}], "levels_of_metastable_charges_between": [{"transition": "(0/-1)", "above_valence_band_eV": {"HSE06": 0.17, "r2SCAN": 0.05, "r2SCAN_in_the_large_cell": 0.05}, "below_conduction_band_in_HSE06_eV": 0.59}]}}, "states": [{"method": "HSE06, with r²SCAN's change to the finer mesh in its energy", "charge": 0, "stable_for_fermi_levels_eV": [0.0, 0.76], "net_spin_μB": 0, "structure": "One H lies between the sites, with 1 Sb at 1.72 Å and 1 Zn at 1.84 Å. One Zn lies 0.50 Å from a 4-fold site of Ga, with 1 H at 1.84 Å and 3 Sb at 2.58 to 2.59 Å. Those two atoms are 1.84 Å apart.", "energy_eV": {"HSE06": 449.589}, "of_which_Kumagai_Oba_correction_eV": 0, "nearest_atoms": ["H 0.53 0.54 0.53", "Zn -0.53 -0.54 -0.53", "Sb 1.53 1.52 1.53", "Sb 1.32 -1.82 -1.80", "Sb -1.81 -1.82 1.32", "Sb -1.81 1.30 -1.81", "Ga 2.91 2.89 -0.29", "Ga -0.29 2.89 2.91", "Ga 2.90 -0.31 2.90"], "next_state_found": {"method": "HSE06, with r²SCAN's change to the finer mesh in its energy", "higher_by_eV": {"HSE06": 0.25}, "net_spin_μB": 0, "structure": "One Zn lies on a 4-fold site of Ga, with 4 Sb at 2.61 to 2.65 Å. One H lies between the sites, with 1 Sb at 1.77 Å and 1 Ga at 1.78 Å. Those two atoms are 3.69 Å apart. Of the host's other atoms, these have drawn apart: Ga–Sb from 2.66 to 3.50 Å."}}, {"method": "HSE06, with r²SCAN's change to the finer mesh in its energy", "charge": -2, "stable_for_fermi_levels_eV": null, "net_spin_μB": 0, "structure": "One Ga lies between the sites, with 1 H at 1.62 Å and 3 Sb at 2.61 to 2.63 Å. One Zn lies on a 4-fold site of Ga, with 4 Sb at 2.62 to 2.64 Å and 1 H at 2.77 Å. One H lies between the sites, with 1 Ga at 1.62 Å. A 4-fold site of Ga is empty, 1.01 Å from the Ga, 4.38 Å from the Zn and 2.63 Å from the H.", "energy_eV": {"HSE06": 451.368}, "of_which_Kumagai_Oba_correction_eV": 0.273}], "search": {"charges_tried": [-4, -3, -2, -1, 0, 1, 2], "r2SCAN_relaxations_in_the_small_cell": 341, "r2SCAN_relaxations_in_the_main_cell": 25, "HSE06_relaxations": 7}, "host_crystal": {"lattice": "relaxed in r²SCAN", "primitive_cell_Å": ["3.0663 -3.0663 0.0000", "-3.0662 0.0000 -3.0659", "3.0663 3.0663 0.0000"], "atoms_Å": ["Ga 3.0663 3.0663 0.0000", "Sb 1.5332 -1.5332 -1.5330"], "static_permittivity_in_r2SCAN_xx_yy_zz": [16.8, 16.8, 16.8], "supercells": {"small": {"atoms": 64, "nearest_image_Å": 12.3}, "main": {"atoms": 216, "nearest_image_Å": 18.4, "matrix": [[3, 6, 3], [3, 0, 3], [3, 0, -3]], "k_point": [0.23, -0.23, -0.25]}, "large": {"atoms": 384, "nearest_image_Å": 24.5}}}, "notes_on_the_results": {"notes_with_values_in_HSE06_unless_they_name_another_method": ["H_i(-1) has more of the host's atoms off their sites than at +1, so its further carriers may be held by the rearranged host as much as by the defect."]}, "run_times": ["search of many r²SCAN relaxations, four at a time, in the small cell, 11 runs (64 to 65 atoms): 848 to 3,480 s each on 16 vCPUs (AMD EPYC).", "r²SCAN relaxation, in the main cell, 26 runs: 6 to 18 s each on one H100.", "HSE06 band edges, in the primitive cell (2 atoms): 10 s on 32 vCPUs (AMD EPYC).", "r²SCAN band edges, in the primitive cell, 2 runs (2 atoms): 6 to 26 s each on 32 vCPUs (AMD EPYC).", "HSE06 relaxation, in the main cell, 8 runs: 19 to 26 s each on one H100.", "r²SCAN single point, in the main cell on 2×2×2 k-points, 10 runs: 13 to 25 s each on one H100.", "r²SCAN single point, in the main cell, 3 runs: 5 to 6 s each on one H100.", "r²SCAN relaxation, in the large cell, 3 runs: 14 to 21 s each on one H100."]}